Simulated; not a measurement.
{"formula": "CsSrBiBr6", "space_group": "P312", "property": "relaxed structure and formation energy", "method": {"name": "r²SCAN+rVV10", "program": "dft"}, "notes": ["A learned potential took the relaxation's first steps, and DFT finished it. No distortion of lower symmetry was looked for, except any that an order of spins or orbitals brings, so the crystal may be unstable against one.", "The values with spin–orbit coupling rest on a further run, with no atom moved. All the others leave it out. In our tests on four compounds of Pb, formation energies lay 0.12 eV per atom below measured enthalpies on average without the coupling, and 0.03 below with it.", "The hull is built from a list of measured and predicted phases of these elements, in the same method. Most of those were relaxed by a learned potential and then loosely by DFT, which in a few left the potential's cell as it was.", "Without spin–orbit coupling, which lowers free atoms of Tl, Pb, Bi and Po, the cohesive energy is too high.", "Our list of phases has no other structure of this formula, so none was compared.", "Without spin–orbit coupling, the gap in r²SCAN+rVV10 of a compound of Pb, Bi or Po can be far wider than the real one, as it is in PbTe and Bi₂Te₃.", "With spin–orbit coupling a gap in r²SCAN+rVV10 is usually too narrow, so it needn't be nearer the real one than the gap without."], "structure": {"cell": {"a": 7.73, "c": 7.378}, "sites": [["Cs", "1a", 0, 0, 0], ["Sr", "1d", "1/3", "2/3", 0.5], ["Bi", "1f", "2/3", "1/3", 0.5], ["Br", "6l", 0.3896, 0.0161, 0.7309]], "relaxed_in": "r²SCAN+rVV10", "before_relaxation": {"source": "a calculated one from the Alexandria database", "space_group": "P312", "cell": {"a": 7.797, "c": 7.985}, "sites": [["Cs", "1a", 0, 0, 0], ["Sr", "1d", "1/3", "2/3", 0.5], ["Bi", "1f", "2/3", "1/3", 0.5], ["Br", "6l", 0.382, 0.017, 0.7122]]}}, "values": {"formation_energy_eV_per_atom": -1.612, "energy_above_hull_meV_per_atom": 56, "cohesive_energy_eV_per_atom": 3.19, "band_gap_eV": 3.86, "gap_is_direct": false, "least_direct_gap_eV": 3.88, "density_g_per_cm3": 3.95, "volume_Å3_per_atom": 42.42, "magnetic_order": "none", "formation_energy_with_spin_orbit_eV_per_atom": -1.567, "band_gap_with_spin_orbit_eV": 2.79, "least_direct_gap_with_spin_orbit_eV": 2.82, "dimensions_of_bonding": 3, "is_polar": false, "nearest_neighbours_Å": {"Bi–Br": 2.87, "Sr–Br": 3.04, "Cs–Br": 3.56}, "neighbours": {"Cs": "6 Br at 3.56 Å [CsBr₆ octahedron, angles 86 to 92°]", "Sr": "6 Br at 3.04 Å [SrBr₆ octahedron, angles 79 to 99°]", "Bi": "6 Br at 2.87 Å [BiBr₆ octahedron, angles 85 to 100°]", "Br": "1 Bi at 2.87 Å, 1 Sr at 3.04 Å and 1 Cs at 3.56 Å"}, "lowest_mixture_of_other_formulas": [{"formula": "Cs3Bi2Br9", "space_group": "P6_3/mmc", "share_of_atoms": 0.518, "formation_energy_eV_per_atom": -1.427, "structure_is_by_analogy": true}, {"formula": "SrBr2", "space_group": "P4/n", "share_of_atoms": 0.333, "formation_energy_eV_per_atom": -2.424, "structure_is_from": "the Materials Project"}, {"formula": "BiBr3", "space_group": "R-3", "share_of_atoms": 0.148, "formation_energy_eV_per_atom": -0.814, "structure_is_by_analogy": true}], "energy_above_that_mixture_meV_per_atom": 56}, "notes_on_the_results": {"notes": ["Through its 6 Br, Sr shares edges with 3 Bi. Through its 6 Br, Bi shares edges with 3 Sr. That count leaves out Cs.", "The formation energy is relative to bcc Cs, fcc Sr (ferromagnetic in r²SCAN+rVV10, unlike the real metal; the moments lower that metal by about 8 meV per Sr atom), rhombohedral Bi and solid Br₂.", "The Cs₃Bi₂Br₉ in the mixture lies 4 meV per atom below a measured form, which is in space group P-3m1 (COD 2106376).", "No moments survive from a start with parallel spins.", "The band gap is indirect, from a point near k = (0.33, 0.33, 0.44) to a point near k = (0.33, 0.33, 0.23). At their nearest, the two edges' k-points lie 0.17 Å⁻¹ apart. The least direct gap lies at a point near k = (0.33, 0.33, 0.25). Here k is in the reciprocal axes of the conventional cell."], "on_the_method": {"known_error": "On compounds with a large volume per atom in our tests, it missed measured formation enthalpies by 0.06 eV per atom and volumes by 1.7% on average. Its competing phases and elements may have used any of our builds. Put on one zero, their energies agreed within 0.13 meV per atom in nine of ten, but about one magnetic run in fifty ended in another state."}}, "run_times": {"relaxation_and_ground_state": ["The learned potential PET-MAD, first guess at the structure, which DFT may not use (9 atoms): 10 s on 4 vCPUs (AMD EPYC).", "r²SCAN+rVV10 single point, 2 runs (9 atoms, 3×3×3 k-mesh): 8 s and 15 s (spin-polarised) on 4 vCPUs (AMD EPYC).", "r²SCAN+rVV10 relaxation, 2 runs (9 atoms, 3×3×3 k-mesh): 12 s (2 steps) and 21 s (8 steps) on 4 vCPUs (AMD EPYC).", "r²SCAN+rVV10 relaxation (9 atoms, 5×5×5 k-mesh, 2 steps): 7 s on 16 vCPUs (AMD EPYC).", "r²SCAN+rVV10 single point with band energies, 3 runs (9 atoms, 3×3×3 k-mesh): from 13 s (bands at 19 k-points) to 20 s (bands at 40 k-points) on 4 vCPUs (AMD EPYC), summing to 52 s.", "r²SCAN+rVV10+SOC single point with band energies, 2 runs (9 atoms, 3×3×3 k-mesh): 11 s (with a search for the band edges over many further k-points) and 12 s (bands at 12 k-points) on 16 vCPUs (AMD EPYC).", "Together these used 16 vCPU-minutes."]}}